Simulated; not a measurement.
{"formula": "MnB2", "space_group": "P6/mmm", "property": "relaxed structure and ground state", "method": {"name": "PBE", "program": "VASP 6.6.1", "in_general": "The crystal is relaxed with density functional theory in VASP, a plane-wave PAW code, using PBE, a GGA functional, with spin. DFT starts from a learned potential's guess (PET-MAD or PET-OMat) where that lies near the starting structure, and from the starting structure too where the guess goes far. A few collinear magnetic orders are tried wherever a moment survives, and the relaxation keeps the starting symmetry unless such an order lowers it. All this is at 0 K, for perfectly ordered crystals, without zero-point energy, spin–orbit coupling, a Hubbard U or long-range dispersion forces. VASP gives the energies, forces and stresses, and our own optimiser moves the atoms and the cell, with the stress corrected for the finite cutoff."}, "values": {"volume_Å3_per_atom": 7.66, "density_g_per_cm3": 5.54, "formation_energy_eV_per_atom": -0.3, "band_gap_eV": 0.0, "magnetic_order": "antiferromagnetic", "net_spin_moment_μB_per_formula_unit": 0.0, "largest_atomic_spin_moment_μB": 2.22}, "structure": {"cell": {"a": 2.998, "c": 2.95}, "sites": [["Mn", "1a", 0, 0, 0], ["B", "2d", "1/3", "2/3", 0.5]], "relaxed_in": "PBE", "starting_structure": "a measured one from the Crystallography Open Database", "before_relaxation": {"space_group": "P6/mmm", "cell": {"a": 3.007, "c": 3.037}, "sites": [["Mn", "1a", 0, 0, 0], ["B", "2d", "1/3", "2/3", 0.5]]}}, "measured": ["Measured at an unlisted temperature: a = 3.007 Å and c = 3.037 Å (Acta Chemica Scandinavica, 1960; COD 9015638). The relaxed volume is 3.5% smaller."], "notes_on_the_results": {"notes": ["Relaxed MnB₂: space group P6/mmm, 3 atoms in the primitive cell, 7.66 Å³ per atom, 5.54 g/cm³", "Neighbours: Mn has 12 B at 2.27 Å and 8 Mn (2 at 2.95 and 6 at 3.00 Å). B has 3 B at 1.73 Å and 6 Mn at 2.27 Å.", "Formation energy: −0.300 eV per atom, from α-Mn (space group I-43m, taken as ferrimagnetic, unlike the real metal) and α-rhombohedral B (space group R-3m).", "Magnetism: antiferromagnetic, with no net moment. Spins are opposed in all of the Mn–Mn pairs at 2.95 Å and in none at 3.00 Å. The spins form alternating (001) layers, 3.0 Å apart. The moments within atomic spheres, whose radii are about 0.4 of each atom's shortest bond and so grow with it, are Mn ±2.22 μB.", "This is the lowest state found from 12 collinear starts. On the structure relaxed from parallel spins, rougher runs with fewer k-points give the states these energies in meV per Mn, by the share of Mn–Mn pairs that are opposed: this order (all at 2.93 Å, none at 2.98 Å and none at 5.17 Å), −58; parallel (1.7 μB on Mn), 0; none at 2.93 Å, 1/3 at 2.98 Å and 2/3 at 5.17 Å (1.7 μB on Mn), +64; none at 2.93 Å, 2/3 at 2.98 Å and 2/3 at 5.17 Å (1.6 μB on Mn), +155. With each relaxed and with the full k-points, this state lies 62 meV per Mn below parallel spins. The list leaves out further states, from +157 up.", "Band gap (PBE): none, so it is a metal. Its electrons could fill whole bands, but these overlap the next by at least 0.74 eV. The density of states at the Fermi level, averaged over about 0.1 eV, is 0.17 per eV per atom."]}, "run_times": {"this_calculation": ["VASP, PBE single point, 19 runs: from 5 s (3 atoms, 11×11×11 k-mesh, light settings) to 68 s (12 atoms, 432 k-points, spin-polarised, light settings) on 16 vCPUs, summing to 7.3 min.", "The learned potential PET-OMat, finite-difference Hessian to precondition DFT's relaxation, 5 runs: from 7 s (6 atoms) to 10 s (3 atoms) on 4 vCPUs, summing to 44 s.", "VASP, PBE relaxation, 5 runs (spin-polarised): from 33 s (3 atoms, 10×10×10 k-mesh, 3 steps) to 84 s (6 atoms, 500 k-points, 4 steps) on 16 vCPUs, summing to 4.1 min.", "VASP, PBE single point with band energies (6 atoms, 1,183 k-points, bands at 196 k-points, spin-polarised): 56 s on 16 vCPUs (AMD EPYC).", "Together these used 3.3 vCPU-hours."]}}